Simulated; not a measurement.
{"formula": "FeNbO3F", "space_group": "P2_1/m", "property": "lattice thermal conductivity", "of": {"temperature_K": 300}, "method": {"name": "the phonons' Boltzmann equation with three-phonon, four-phonon and isotope scattering but none by spins, and wave-like tunnelling between branches, on forces from r²SCAN+U", "program": "The DFT code, phono3py 4.13 and FourPhonon 1.3, with our own scripts for the force constants", "known_error": "In our test of r²SCAN near 300 K on 7 crystals with such strongly damped phonons, it was typically a factor of 1.4 from the measured value, and mostly too low. None of those was a metal or a magnet, or held hydrogen."}, "notes": ["The crystal is taken as perfectly ordered, and any mixing of its elements on one kind of site, as in a solid solution, would usually lower the conductivity, and greatly if their masses differ widely.", "The conductivity is a mean over directions, for the perfect lattice as it is at 0 K, whether or not that survives to this temperature.", "The force constants were fitted to the forces in 58 randomly displaced supercells, with Born charges found by perturbation theory with PBEsol+U, on the crystal as relaxed in that, with a U of 3.5 eV on Fe.", "The forces are those of the antiferromagnetic state that was calculated, at 0 K. Heat that the spins carry is left out, and so is their scattering of phonons. That scattering would lower the lattice's part, above all where the spins are disordered. In our test at 300 K, MnF₂, MnO and MnTe, and NiO and Fe₂O₃ with a U, came out at 0.7 to 1.4 times their measured conductivities, but Cr₂O₃ at 3.4 times.", "The strongest bonds set the cubic forces' share, which says little of a loosely held atom.", "The carriers' medians are weighted by the heat that each mode carries, and that of the free path needn't be the product of the other two. These medians follow whichever modes still carry the heat, so more scattering can raise them.", "Branches are counted from the lowest at each wavevector.", "The phonons' mesh has 637 wavevectors, and a listed mode's share of the heat is that of all its equivalent wavevectors together. The modes nearest Γ also stand for the longer waves that the mesh misses, so their shares, and those of the lowest frequencies, depend on the mesh.", "Tunnelling between branches is in the conductivity, and is left out of the shares of the heat and of the medians.", "The heat capacity and the diffusivity too are the vibrations' alone.", "Wavevectors q are in the reciprocal axes of the conventional cell.", "The remaining notes are on the crystal's structure and ground state.", "In our tests on oxides, the gap in r²SCAN with a U missed measured ones by 0.5 eV on average, and was about as often too wide as too narrow.", "r²SCAN+U can choose the wrong magnetic order, or give one to a crystal that really has none."], "caution": "Some of these results are doubtful; see the notes after them.", "values": {"conductivity_W_per_m_K": 2.9, "conductivity_by_axis_W_per_m_K": {"a": 2.3, "b": 3.0, "c": 3.4}, "principal_conductivities_W_per_m_K": [2.2, 3.0, 3.4], "isotopically_pure_conductivity_W_per_m_K": 2.9, "conductivity_in_100_nm_grains_W_per_m_K": 2.4, "conductivity_by_axis_within_one_100_nm_grain_W_per_m_K": {"a": 1.9, "b": 2.7, "c": 2.6}, "frequency_below_which_heat_is_carried_in_100_nm_grains_cm-1": {"50%": 82, "90%": 592}, "percent_of_heat_by_the_lowest_three_branches_in_100_nm_grains": 57, "lattice_thermal_diffusivity_mm2_per_s": 1.1, "isochoric_heat_capacity_MJ_per_m3_K": 2.61, "heat_carriers": {"median_free_path_nm": 11, "median_speed_km_per_s": 3.1, "median_lifetime_ps": 2.9, "percent_of_heat_capacity_that_carries_half_the_heat": 0.81}, "frequency_below_which_heat_is_carried_cm-1": {"50%": 65, "90%": 427}, "percent_of_heat_by_frequency_cm-1": {"0 to 100": 66, "100 to 200": 13, "200 to 300": 4, "300 to 400": 6, "400 to 500": 3, "500 to 600": 0, "600 to 700": 3, "700 to 800": 3, "over 800": 2}, "percent_of_heat_by_branch": {"1": 26, "2": 22, "3": 18, "4": 2, "5": 2, "6": 1, "7 to 36": 29}, "modes_that_carry_the_most_heat": [{"branch": 1, "at": "q = (1/7, 0, 0)", "equivalent_wavevectors": 2, "frequency_cm-1": 21, "speed_km_per_s": 4.0, "lifetime_ps": 39, "percent_of_heat": 4.4}, {"branch": 3, "at": "q = (1/7, 0, −1/7)", "equivalent_wavevectors": 2, "frequency_cm-1": 56, "speed_km_per_s": 6.4, "lifetime_ps": 11, "percent_of_heat": 3.1}, {"branch": 1, "at": "q = (0, 1/13, 0)", "equivalent_wavevectors": 2, "frequency_cm-1": 19, "speed_km_per_s": 2.9, "lifetime_ps": 59, "percent_of_heat": 3.1}, {"branch": 3, "at": "q = (0, 0, 1/7)", "equivalent_wavevectors": 2, "frequency_cm-1": 57, "speed_km_per_s": 7.3, "lifetime_ps": 8.8, "percent_of_heat": 3.1}, {"branch": 2, "at": "q = (0, 0, 1/7)", "equivalent_wavevectors": 2, "frequency_cm-1": 20, "speed_km_per_s": 2.5, "lifetime_ps": 61, "percent_of_heat": 2.6}, {"branch": 1, "at": "q = (0, 0, 1/7)", "equivalent_wavevectors": 2, "frequency_cm-1": 17, "speed_km_per_s": 2.3, "lifetime_ps": 69, "percent_of_heat": 2.4}, {"branch": 3, "at": "q = (1/7, 0, 0)", "equivalent_wavevectors": 2, "frequency_cm-1": 44, "speed_km_per_s": 5.7, "lifetime_ps": 9.9, "percent_of_heat": 2.2}, {"branch": 1, "at": "q = (1/7, 1/13, 0)", "equivalent_wavevectors": 4, "frequency_cm-1": 27, "speed_km_per_s": 3.1, "lifetime_ps": 20, "percent_of_heat": 2.2}], "heat_capacity_weighted_anharmonic_linewidth_percent_of_frequency": 5.8, "cubic_forces_at_classical_thermal_displacements_percent_of_harmonic": 15, "four_phonon_percent_of_heat_carrying_phonons_scattering": 15, "tunnelling_percent_of_conductivity": 19}, "structure": {"cell": {"a": 6.462, "b": 3.692, "c": 6.758, "beta": 111.6}, "sites": [["Fe", "2e", 0.1399, 0.25, 0.1978], ["Nb", "2e", 0.3297, 0.25, 0.78], ["O", "2e", 0.0936, 0.25, 0.8852], ["O", "2e", 0.1884, 0.25, 0.4995], ["O", "2e", 0.581, 0.25, 0.1406], ["F", "2e", 0.6473, 0.25, 0.7534]], "relaxed_in": "r²SCAN+U (U = 2.5 eV on Fe)", "starting_structure": "a calculated one from the Open Quantum Materials Database"}, "ground_state": {"method": "r²SCAN+U", "program": "dft", "energy_above_hull_meV_per_atom": 26, "magnetic_order": "antiferromagnetic"}, "notes_on_the_results": {"notes": ["The direction of the lowest principal value lies 4° from the normal to b and c.", "The conductivity would be 16% higher without four-phonon scattering, and unchanged in the relaxation-time approximation.", "Our own correction for the longest sound waves, which phono3py's mesh samples poorly, gives 12% of the conductivity.", "The grains' walls are taken to scatter every phonon. The conductivity in grains includes 0.55 W/(m K) of tunnelling, which was calculated again with the walls' scattering added to the modes' widths. The values by axis within one grain include tunnelling.", "Tunnelling isn't calculated again for the mean values without four-phonon scattering and with one isotope of each element, but is held at 0.55 W/(m K).", "By the fitted force constants, the lowest optical mode at Γ is 92 cm⁻¹, moving the atoms mostly along b, with 71% of its kinetic energy on Fe and 23% on Nb; and the lowest mode of the waves that double the cell, at q = (0, 0, 1/2), is 44 cm⁻¹, moving the atoms mostly along a, with 45% of its kinetic energy on Nb, 31% on Fe and 16% on O. A mode can be low because its atoms are heavy, so these shares needn't show which atom is held most loosely.", "At 300 K its phonons are strongly damped. Heat then also shifts their frequencies, which is left out, and can change the value by a third or more.", "A separate calculation of its harmonic spectrum, by frozen waves, found no imaginary mode at its own wavevectors.", "The remaining notes are on the crystal's structure and ground state.", "The crystal's relaxation began in space group P-1 with 12 atoms in the primitive cell, and ended within 0.03 Å of the higher symmetry of space group P2_1/m."]}, "run_times": {"this_property": ["Drawing of randomly displaced supercells: 2 s on 4 vCPUs (Intel Xeon).", "r²SCAN+U single point, 62 runs (spin-polarised): from 16 s (72 atoms, 4 k-points) to 4.6 min (120 atoms, 2×2×2 k-mesh) on 16 vCPUs, summing to 81 min.", "PBEsol+U single point, 2 runs (24 atoms, 36 k-points, spin-polarised): 5 to 9 s each on 16 vCPUs.", "PBEsol+U single point, 2 runs (24 atoms, 20 k-points, spin-polarised, light settings): 15 s each on 4 vCPUs (Intel Xeon).", "PBEsol+U search for the lowest filling of the orbitals, 2 runs (24 atoms, 8 k-points, spin-polarised, light settings): 22 s to 1.9 min each on 4 vCPUs (Intel Xeon).", "PBEsol+U relaxation, 2 runs (24 atoms, spin-polarised): 34 s (144 k-points, 2 steps) and 47 s (36 k-points, 9 steps) on 16 vCPUs (Intel Xeon).", "PBEsol+U single point with band energies, 2 runs (24 atoms, 144 k-points, spin-polarised): 15 s (bands at 64 k-points) and 67 s (bands at 141 k-points) on 16 vCPUs.", "PBEsol+U DFPT permittivity and Born charges with their ground state (24 atoms, 48 k-points, 192-point k-mesh for the field's response in a reduced basis, spin-polarised): 4.6 min on 32 vCPUs (Intel Xeon).", "phono3py and FourPhonon, phonon Boltzmann transport with three-phonon scattering and randomly sampled four-phonon processes, after a fit of force constants to given forces (12 atoms, 637 three-phonon q-points): 4.0 min on 16 vCPUs (Intel Xeon).", "Together these used 26 vCPU-hours."]}}